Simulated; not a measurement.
{"formula": "MgCoFeO4", "space_group": "P4_122", "property": "orbital make-up of the electronic states", "method": {"name": "r²SCAN+U (U = 2.3 eV on Co and 2.5 eV on Fe), with Löwdin's projections of the states", "program": "our DFT code", "known_error": "In our tests on eleven compounds of Cr to Ni, VASP's U, which acts on other orbitals than our DFT code's, gave the d states 1 to 9 points more of the valence edge, in one made the lowest empty state another band's, and moved the d states' centre up by up to 0.4 eV and the anion's p down by up to 0.6 in the five where those were compared, while another choice of orbitals often changes a share by 10 to 60% of itself."}, "notes": ["Our DFT code projects the states on free atoms' orbitals, made orthogonal by Löwdin's method, and our own script averages over energy, so counts and shares are approximate.", "A shell's centre is the mean energy of the middle 80% of its filled states, over all its element's atoms, and its marks are the means around their 10% and 90% points. Its count includes its share of the bonds, so a formally empty shell has one too.", "What a shell has below the lowest energy that is counted, as in the 2s bands of N, O and F, is left out, so its count can be short.", "Energies are from the valence-band top, and states are counted down to −12 eV. A shell may have gaps between its marks, so its centre is a mean and needn't be a level. Weight in a distant band can pull a mark far out, and the centre too.", "The U lowers the filled states of the shell that it acts on and raises the empty ones, so these figures depend on its size.", "The shares of the highest filled and the lowest empty state are means over any states that are degenerate with them. Those within 0.3 eV can differ, since a flatter band nearby can outweigh that state.", "The rest of the states lies in shells that aren't named, such as most elements' outer s, or in no orbital, as between the atoms. Most metals' empty p shells aren't projected on, so their neighbours' counts and shares take in part of that weight.", "The remaining notes are on the crystal's structure and ground state.", "In our tests on oxides, the gap in r²SCAN with a U missed measured ones by 0.5 eV on average, and was about as often too wide as too narrow.", "r²SCAN+U can choose the wrong magnetic order, or give one to a crystal that really has none."], "values": {"filled_shells": {"Co 3d": {"electrons_per_atom": 7.1, "centre_eV": -2.07, "lower_mark_eV": -4.9, "upper_mark_eV": -0.6}, "Fe 3d": {"electrons_per_atom": 5.6, "centre_eV": -5.76, "lower_mark_eV": -7.1, "upper_mark_eV": -2.0}, "O 2p": {"electrons_per_atom": 5.2, "centre_eV": -3.08, "lower_mark_eV": -5.5, "upper_mark_eV": -0.8}}, "shares_within_0.3_eV_of_the_valence_band_top_percent": {"O 2p": 66, "Co 3d": 18, "Fe 3d": 13, "the rest": 3}, "shares_within_0.3_eV_of_the_conduction_band_bottom_percent": {"Fe 3d": 76, "Co 3d": 14, "O 2p": 7, "the rest": 2}, "shares_of_the_highest_filled_state_percent": {"O 2p": 71, "Fe 3d": 15, "Co 3d": 12, "the rest": 2}, "shares_of_the_lowest_empty_state_percent": {"Fe 3d": 82, "Co 3d": 9, "O 2p": 8, "the rest": 2}}, "structure": {"cell": {"a": 5.863, "c": 8.256}, "sites": [["Mg", "4c", 0.2473, 0.2473, 0.375], ["Co", "4a", 0, 0.2434, 0], ["Fe", "4b", 0.5, 0.2425, 0], ["O", "8d", 0.0192, 0.2391, 0.7672], ["O", "8d", 0.24, 0.4721, 0.9948]], "relaxed_in": "r²SCAN+U (U = 2.3 eV on Co and 2.5 eV on Fe)", "starting_structure": "a calculated one from the Open Quantum Materials Database"}, "ground_state": {"method": "r²SCAN+U", "program": "our DFT code", "energy_above_hull_meV_per_atom": 34, "magnetic_order": "antiferromagnetic"}, "run_times": {"this_property": ["Our DFT code, r²SCAN+U single point with density of states (56 atoms, 3×3×3 k-mesh, 7×7×7 k-mesh for the density of states, spin-polarised): 14 min on 16 vCPUs (Intel Xeon)."]}}